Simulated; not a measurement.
{"formula": "MgHgO2", "space_group": "R-3m", "property": "spin–orbit splittings at the band edges", "method": {"name": "r²SCAN with spin–orbit coupling", "program": "dft", "known_error": "In our tests on 11 semiconductors with no atom heavier than tellurium, r²SCAN's split-off energies were typically 5% under the measured ones (in Carrier and Wei, arXiv:cond-mat/0403409), while its gaps are usually too narrow, and its spin splittings have had only one test against measurement (Sakano et al., arXiv:1205.3005)."}, "notes": ["The bands, and so the gap, were made self-consistent with spin–orbit coupling, with no atom moved.", "The crystal has an inversion, which with time reversal keeps every level twofold, so no band's spins are split.", "The ground state's gap with the coupling is from another run, whose band edges were sought in another way.", "Coordinates of k are in the reciprocal axes of the conventional cell.", "The remaining notes are on the crystal's structure and ground state.", "The gap in r²SCAN is typically 20 to 30% too narrow, by our tests.", "With spin–orbit coupling a gap in r²SCAN is usually too narrow, so it needn't be nearer the real one than the gap without."], "values": {"r²SCAN_gap_without_the_coupling_eV": 2.4, "r²SCAN_gap_with_the_coupling_eV": 2.31, "valence_top_at": "zone-boundary point k = (0, 0, 1.5)", "conduction_bottom_at": "zone-boundary point k = (0.5, 0, 0.5)", "valence_spin_splitting_meV": 0, "valence_spin_splitting_coefficient_α_eV_Å": 0, "conduction_spin_splitting_meV": 0, "conduction_spin_splitting_coefficient_α_eV_Å": 0}, "structure": {"cell": {"a": 3.199, "c": 18.041}, "sites": [["Mg", "3a", 0, 0, 0], ["Hg", "3b", 0, 0, 0.5], ["O", "6c", 0, 0, 0.3905]], "relaxed_in": "r²SCAN", "starting_structure": "a calculated one, made by putting other elements into a structure from the Materials Project or the Crystallography Open Database and relaxing it with the learned potential PET-OMat"}, "ground_state": {"method": "r²SCAN", "program": "dft", "energy_above_hull_meV_per_atom": 0, "magnetic_order": "none"}, "notes_on_the_results": {"notes": ["Without the coupling, neither edge is a threefold level that lies clear of the other bands, so no split-off energy is given."]}, "run_times": {"this_property": ["r²SCAN+SOC single point with band energies (4 atoms, 196 k-points, with a search for the band edges): 12 s on 4 vCPUs (AMD EPYC)."]}}